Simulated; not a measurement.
{"formula": "Pt3Si", "space_group": "C2/m", "property": "plasma frequency and Fermi velocity", "method": {"name": "r²SCAN", "program": "The DFT code and BoltzTraP2 26.3.1", "known_error": "In our tests on 28 metals, its plasma frequencies missed the measured ones by 13% in the median and were mostly too high, most of all in the magnets Fe and FeSn, at 1.7 and 2.6 times the measured."}, "caution": "Some of these results are doubtful; see the notes after them.", "values": {"plasma_frequency_eV": null, "rms_fermi_velocity_1e5_m_per_s": null, "resistivity_times_mean_free_path_1e-16_ohm_m2": null}, "structure": {"cell": {"a": 7.685, "b": 7.859, "c": 5.39, "beta": 132.98}, "sites": [["Pt", "4g", 0, 0.1827, 0], ["Pt", "4h", 0, 0.2741, 0.5], ["Pt", "4i", 0.2848, 0, 0.6418], ["Si", "4i", 0.2879, 0, 0.0793]], "relaxed_in": "r²SCAN", "starting_structure": "a calculated one from the Materials Project"}, "ground_state": {"method": "r²SCAN", "program": "dft", "energy_above_hull_meV_per_atom": 46, "magnetic_order": "none"}, "notes_on_the_results": {"notes": ["BoltzTraP2 interpolated the bands from 1305 irreducible k-points. The sums over the Fermi surface are at 300 K, without spin–orbit coupling. The plasma frequency is Drude's, unscreened. All electrons are taken to have one mean free path λ, which isn't calculated. Correlations that make electrons heavier are left out. The figures below failed a check, so they are only a guide, and aren't given as values.", "The plasma frequency is 2.46 eV at 17° from c, 2.22 along b and 1.93 at 17° from the normal to the bc plane, with a root mean square of 2.21. The root-mean-square velocity is 4.26 × 10⁵ m/s.", "The resistivity times λ is 38.0 × 10⁻¹⁶ Ω m² at 19° from the normal to the ab plane, 44.3 along b and 55.6 at 19° from a, with a harmonic mean of 44.9.", "These figures fail our check of the slopes at some points, where the interpolated ones are about 7% too shallow."]}, "run_times": {"this_property": ["r²SCAN single point with band energies, 5 runs (8 atoms, 392 k-points): from 8 s (bands at 320 k-points) to 43 s (bands at 1,305 k-points) on 16 vCPUs, summing to 88 s.", "BoltzTraP2, band interpolation and Boltzmann transport, 3 runs (8 atoms, 4 bands): from 5 s (168 irreducible k-points) to 11 s (1,305 irreducible k-points) on 4 vCPUs (AMD EPYC), summing to 22 s.", "Together these used 25 vCPU-minutes."]}}